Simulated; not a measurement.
{"formula": "BaZnTiSe4", "space_group": "P4/nbm", "property": "Seebeck coefficient against doping and temperature", "of": {"carriers": "holes"}, "method": {"name": "Boltzmann equation at a constant relaxation time, on r²SCAN's bands with spin–orbit coupling and without rVV10", "program": "The DFT code and BoltzTraP2 26.3.1", "known_error": "In our only tests with gaps over 1 eV in r²SCAN, on three oxides and TiCoSb, whose gaps reach 2.2 eV, it fell short of all 14 measured coefficients, typically by a third. Our checks add no k-points between the lines that a note describes, so a value can occasionally be off by several times what they show, above all where many bands cross near an edge, as in a supercell."}, "notes": ["Each mass is that of one parabolic band with as many holes and the same conductivity or Seebeck coefficient.", "The values without an axis are for grains of all orientations side by side.", "While one sign of carrier conducts, the coefficient depends on how the relaxation time changes with energy, and not on its length. The second set of values has scattering in proportion to the density of states, which in doped crystals missed measurements by more, nearly always falling short, and sometimes had the wrong sign.", "The highest power factor is sought among the dopings of 10¹⁷ to 10²¹ per cm³ that give the coefficient the carriers' own sign, and leave the Fermi level within 0.5 eV of the gap.", "Doping only moves the Fermi level in the static crystal's bands, which is crude at 10²¹ per cm³. Phonon drag and polarons are left out, and whether the crystal can be so doped or so heated isn't calculated.", "The remaining notes are on the crystal's structure and ground state.", "The gap in r²SCAN+rVV10 is typically 20 to 30% too narrow, by our tests."], "structure": {"origin_choice": 2, "cell": {"a": 8.209, "c": 6.042}, "sites": [["Ba", "2a", 0.25, 0.25, 0], ["Zn", "2d", 0.75, 0.25, 0.5], ["Ti", "2c", 0.75, 0.25, 0], ["Se", "8m", 0.0866, 0.9134, 0.2422]], "relaxed_in": "r²SCAN+rVV10", "starting_structure": "a calculated one, made by putting other elements into a structure from the Materials Project or the Crystallography Open Database and relaxing it with the learned potential PET-OMat"}, "values": {"net_doping_per_cm3": [1e+18, 1e+19, 1e+20, 1e+21], "seebeck_coefficient_microvolt_per_K": {"300 K": [551, 354, 170, 53], "600 K": [649, 451, 258, 98], "900 K": [705, 506, 311, 130]}, "seebeck_coefficient_with_scattering_by_density_of_states_microvolt_per_K": {"300 K": [498, 302, 119, -8], "600 K": [581, 384, 190, 25], "900 K": [635, 437, 241, 61]}, "seebeck_coefficient_by_axis_microvolt_per_K": {"a": {"300 K": [555, 358, 174, 60], "600 K": [658, 460, 267, 109], "900 K": [715, 517, 321, 142]}, "c": {"300 K": [548, 351, 166, 45], "600 K": [639, 441, 248, 83], "900 K": [691, 493, 296, 114]}}, "conductivity_over_relaxation_time_1e18_per_ohm_m_s": {"300 K": [0.029, 0.29, 2.8, 20], "600 K": [0.024, 0.23, 2.3, 16], "900 K": [0.018, 0.18, 1.7, 13]}, "conductivity_over_relaxation_time_by_axis_1e18_per_ohm_m_s": {"a": {"300 K": [0.022, 0.22, 2.2, 17], "600 K": [0.019, 0.19, 1.8, 14], "900 K": [0.015, 0.15, 1.5, 12]}, "c": {"300 K": [0.042, 0.42, 4.0, 26], "600 K": [0.033, 0.32, 3.1, 21], "900 K": [0.023, 0.23, 2.2, 16]}}, "undoped_seebeck_coefficient_microvolt_per_K": {"900 K": 279}, "undoped_seebeck_coefficient_with_scattering_by_density_of_states_microvolt_per_K": {"900 K": 559}, "undoped_seebeck_coefficient_by_axis_microvolt_per_K": {"a": {"900 K": 606}, "c": {"900 K": -13}}, "undoped_conductivity_over_relaxation_time_1e18_per_ohm_m_s": {"900 K": 4.2e-05}, "undoped_conductivity_over_relaxation_time_by_axis_1e18_per_ohm_m_s": {"a": {"900 K": 3e-05}, "c": {"900 K": 6.7e-05}}, "undoped_carriers_of_each_sign_per_cm3": {"900 K": 1500000000000000.0}, "fermi_level_below_the_valence_band_top_eV": {"300 K": [-0.1, -0.04, 0.03, 0.18], "600 K": [-0.27, -0.15, -0.02, 0.15], "900 K": [-0.46, -0.28, -0.1, 0.12]}, "conductivity_mass_in_electron_masses": {"300 K": [0.98, 0.98, 1.0, 1.4], "600 K": [1.2, 1.2, 1.2, 1.7], "900 K": [1.6, 1.6, 1.6, 2.1]}, "seebeck_mass_in_electron_masses": {"300 K": [1.6, 1.6, 1.6, 1.8], "600 K": [1.7, 1.7, 1.7, 1.8], "900 K": [1.7, 1.7, 1.7, 1.7]}, "highest_power_factor_over_relaxation_time_1e10_W_per_m_K2_s": {"300 K": 8.3, "600 K": 19, "900 K": 25}, "doping_at_that_power_factor_per_cm3": {"300 K": 2e+20, "600 K": 4e+20, "900 K": 5e+20}, "seebeck_coefficient_at_that_power_factor_microvolt_per_K": {"300 K": 136, "600 K": 160, "900 K": 178}, "gap_of_these_bands_eV": 1.97}, "ground_state": {"method": "r²SCAN+rVV10", "program": "dft", "energy_above_hull_meV_per_atom": 47, "magnetic_order": "none"}, "notes_on_the_results": {"notes": ["The bands have a gap of 1.97 eV, against a gap of 1.98 eV without spin–orbit coupling.", "Within 0.3 eV of their top, the valence bands have maxima at A (one valley, shared by 2 bands) and at Γ (one valley, 0.21 eV lower). Valleys with a barrier of under 15 meV between them count as one. Where two bands cross, the interpolation can make the crossing look like a valley.", "The sums count the calculated bands' states within 1.2 eV of the band edges, with BoltzTraP2's limit on the Fermi function's argument (fd._FD_XMAX) set to 60. For the second set, our script finds the mean squared velocity at each energy in bins of 0.005 meV, on up to eight randomly shifted k-meshes.", "BoltzTraP2 interpolated the bands from 201 k-points that symmetry leaves distinct, and misses further points near the edges by about 2 meV. The crystal's lattice planes lie up to 8.2 Å apart, so each k-point near a band edge was put on a line of 16 across the zone, at right angles to those planes. As a check, the sums were repeated with lines of half as many, with other random shifts. That changes the given tables of Seebeck coefficients and conductivities by 4% or less, with a coefficient's size taken as at least 86 μV/K and at most 500.", "The undoped values hang on the gap, and the coefficient above all on the assumption that electrons and holes have the same relaxation time. At 900 K they hold only for a perfect crystal, since a real one's defects can outnumber so few carriers. At 300 and 600 K so few carriers cross the gap that they aren't given."]}, "run_times": {"this_property": ["r²SCAN single point, 2 runs (14 atoms): 11 s (24 k-points) and 19 s (96 k-points) on 4 vCPUs (AMD EPYC).", "r²SCAN single point with band energies (14 atoms, 24 k-points, bands at 59 k-points): 21 s on 16 vCPUs (AMD EPYC).", "r²SCAN single point with band energies (14 atoms, 24 k-points, bands at 28 k-points): 27 s on 4 vCPUs (AMD EPYC).", "r²SCAN+SOC single point with band energies, 3 runs (14 atoms, 24 k-points): from 9 s (bands at 8 k-points) to 2.1 min (bands at 70 k-points) on 16 vCPUs, summing to 2.8 min.", "r²SCAN+SOC single point with band energies (14 atoms, 24 k-points, bands at 151 k-points): 3.0 min on 16 vCPUs (Intel Xeon).", "BoltzTraP2, band interpolation and Boltzmann transport, 2 runs (14 atoms, 20 bands): 20 s (99 irreducible k-points) and 21 s (201 irreducible k-points) on 4 vCPUs (AMD EPYC).", "BoltzTraP2, band interpolation and search for valleys (14 atoms, 20 bands, 56 irreducible k-points): 2 s on 4 vCPUs (AMD EPYC).", "Together these used 1.7 vCPU-hours."]}}